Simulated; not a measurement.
{"formula": "CaAu4Zn2Al", "space_group": "R-3m", "property": "Mössbauer parameters", "of": {"nucleus": "197Au"}, "method": {"name": "r²SCAN", "program": "dft", "known_error": "Those of linear gold(I) were 11 to 38% too small, and those of square-planar gold(III) up to 1.9 mm/s off, most of all where the measured one is near zero."}, "notes": ["Spin–orbit coupling is left out, which can move the gradients at and beside Au. In our tests it moved some heavy elements' by next to nothing, and Bi's in Bi₂Se₃ by over half.", "The line was fitted to shifts from −1.47 to +2.45 mm/s, so one outside that range may be further off."], "caution": "Some of these results are doubtful; see the notes after them.", "structure": {"cell": {"a": 4.428, "c": 26.064}, "sites": [["Ca", "3a", 0, 0, 0], ["Au", "6c", 0, 0, 0.1351], ["Au", "6c", 0, 0, 0.4005], ["Zn", "6c", 0, 0, 0.2477], ["Al", "3b", 0, 0, 0.5]], "relaxed_in": "r²SCAN", "starting_structure": "a calculated one from the Alexandria database"}, "values": {"sites": {"Au1": {"isomer_shift_mm_per_s": null, "quadrupole_splitting_mm_per_s": 0.37, "Vzz_1e21_V_per_m2": 3.45, "asymmetry": 0, "Vzz_axis": "along c (towards a neighbouring Zn)"}, "Au2": {"isomer_shift_mm_per_s": null, "quadrupole_splitting_mm_per_s": 1.4, "Vzz_1e21_V_per_m2": 13.2, "asymmetry": 0, "Vzz_axis": "along c (towards a neighbouring Al)"}}}, "ground_state": {"method": "r²SCAN", "program": "dft", "energy_above_hull_meV_per_atom": 78, "magnetic_order": "none"}, "notes_on_the_results": {"notes": ["The parameters are for atoms at rest. Velocities are for the γ ray of 77.3 keV. The splitting has the sign of eQVzz, for the ground level's tabulated quadrupole moment Q of +547 mb (Stone, IAEA, INDC(NDS)-0833, 2021). A site's number counts its element's sites in the structure's order.", "At Au1 the isomer shift comes out as +2.46 mm/s.", "At Au1, a coarser mesh of k-points changes the quadrupole splitting by 0.05 mm/s.", "At Au2 the isomer shift comes out as +5.61 mm/s.", "By Löwdin's projections in the DFT code, Au1's d orbitals hold 9.70 electrons, and dxy + dx²−y² − (dxz + dyz)/2 − dz² is −0.05, with z along the axis of Vzz; Au2's d orbitals hold 9.71 electrons, and dxy + dx²−y² − (dxz + dyz)/2 − dz² is +0.03, with z along the axis of Vzz. These counts move charge from anions to cations, so they compare only between sites with like neighbours, and to about 0.03 electron. A positive imbalance makes Vzz more positive, but uneven p orbitals, which aren't counted, often outweigh it.", "The isomer shift is against a source in Pt, from the density at the nucleus by a straight line that is fitted to the measured shifts of 12 sites. It misses those by nearly a fifth of their range, so the shift isn't given as a value."]}, "run_times": {"this_property": ["r²SCAN single point with electric field gradients (8 atoms, 3,200 k-points): 89 s on 4 vCPUs (Intel Xeon).", "r²SCAN single point with electric field gradients on a coarser k-mesh as a check (8 atoms, 1,350 k-points): 54 s on 4 vCPUs (Intel Xeon).", "r²SCAN single point (8 atoms, 722 k-points): 25 s on 4 vCPUs (AMD EPYC).", "Together these used 11 vCPU-minutes."]}}